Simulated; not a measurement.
{"formula": "NpSnBr6", "space_group": "P-31c", "property": "Mössbauer parameters", "of": {"nucleus": "237Np"}, "method": {"name": "r²SCAN", "program": "dft", "known_error": "In our tests its isomer shifts missed 6 measured ones by 6 mm/s on average, of a range of 92."}, "notes": ["The parameters are for atoms at rest. They are calculated with harder PAW data than usual. Velocities are for the γ ray of 59.54 keV. They are calculated without the U, on the structure and in the magnetic order that r²SCAN+U gave. The coupling is eQVzz, for the ground level's tabulated quadrupole moment Q of +3886 mb (Stone, IAEA, INDC(NDS)-0833, 2021).", "The isomer shift is against NpAl₂, from the density at the nucleus by a straight line that is fitted to the measured shifts of 6 sites. So few sites, of which only one is in a metal, make the known error itself unsure. The one of Np(VI) was missed by 16 mm/s when it was left out of the fit. We haven't compared this nucleus's calculated couplings with measured ones.", "Spin–orbit coupling is left out, which can move the gradients at and beside Np and Sn. In our tests it moved some heavy elements' by next to nothing, and Bi's in Bi₂Se₃ by over half.", "The gradients are those of the magnetic state, whose order, uneven filling of the orbitals or slight distortion can give a site a gradient or an asymmetry that the structure's symmetry forbids.", "The remaining notes are on the crystal's structure and ground state.", "The ground state's moments on neptunium are the spins alone, without the orbital moments that spin–orbit coupling brings. The real moments on neptunium, and their order, may be quite different, or they may vanish.", "r²SCAN+U can choose the wrong magnetic order, or give one to a crystal that really has none."], "caution": "The crystal's structure or ground state is in some doubt; see the notes after the results.", "values": {"sites": {"Np": {"isomer_shift_mm_per_s": 0, "quadrupole_coupling_mm_per_s": null}}}, "structure": {"cell": {"a": 7.048, "c": 13.082}, "sites": [["Np", "2c", "1/3", "2/3", 0.25], ["Sn", "2b", 0, 0, 0], ["Br", "12i", 0.004, 0.3496, 0.1285]], "relaxed_in": "r²SCAN+U (U = 1 eV on Np)", "starting_structure": "a calculated one, made by putting other elements into a structure from the Materials Project or the Crystallography Open Database and relaxing it with the learned potential PET-OMat"}, "ground_state": {"method": "r²SCAN+U", "program": "dft", "energy_above_hull_meV_per_atom": 76, "magnetic_order": "ferromagnetic", "kind_of_order_is_decided_in_this_method": false}, "notes_on_the_results": {"notes": ["At Np the calculation gives a quadrupole coupling eQVzz of −1.11 mm/s, from Vzz = −0.57 along c and η = 0, with Vzz in 10²¹ V/m².", "No quadrupole coupling is given as a value, since the f shell may be partly filled, and this calculation can't be relied on for which of its orbitals are filled.", "No hyperfine field is given, since at Np it usually comes mostly from the 5f electrons' orbital moment, which needs spin–orbit coupling.", "The remaining notes are on the crystal's structure and ground state.", "The magnetic order is undecided, since the lowest states are too close to rank with confidence. The spins lie 7.0 Å or more apart and hardly couple, so they would be paramagnetic at all but the lowest temperatures.", "The gap depends on the order: in r²SCAN+U and on the same k-points, another state, with opposed spins and no net moment, has a gap that is 0.13 eV wider.", "The electrons with a U may settle in several states, and this is the lowest that a search found in this cell."]}, "run_times": {"this_property": ["r²SCAN single point (16 atoms, 32 k-points, spin-polarised): 86 s on 4 vCPUs (Intel Xeon).", "r²SCAN single point (16 atoms, 75 k-points, spin-polarised): 27 s on 16 vCPUs (Intel Xeon).", "r²SCAN single point with electric field gradients (16 atoms, 75 k-points, spin-polarised, 800 eV cutoff): 2.1 min on 16 vCPUs (Intel Xeon).", "Together these used 47 vCPU-minutes."]}}